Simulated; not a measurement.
{"formula": "La2GaN3", "space_group": "C2/c", "property": "point defect", "of": {"defect": "Zr on La's site", "site": ["La", "8f", 0.2395, 0.2068, 0.8491]}, "method": {"name": "DD-RSH-CAM supercell at one k-point, with the atoms held where r²SCAN left them after a search in PBEsol, and corrected for its size", "program": "VASP 6.6.1, with our DFT code for the band gap and the permittivities, and pydefect 0.10.1 for the correction", "known_error": "Seventeen donors' levels were 0.19 eV from measured ones on average, but the six deeper than 0.1 eV were 0.4 off and the worst 1.7."}, "notes": ["Charges from +1 to −1 were calculated, in a supercell of 72 atoms whose images lie 10.2 Å apart. There, at one mean-value k-point, away from Γ, VASP relaxed eleven defect structures with PBEsol, and then, with r²SCAN, the best at each charge that the defect held. A relaxation stops, often at its first step in the second functional, once it is predicted to gain under 4 meV more in the first or 8 meV in the second, and that gain is counted. One that runs out of steps may have up to 50 meV left. The size correction (after Kumagai and Oba) uses a static permittivity of 35 to 42 by axis. Of two sites it is on the one that is lowest at a charge of +1, by 0.10 eV in PBEsol. Its other charges were started only there, and on another site its levels may differ.", "VASP then ran DD-RSH-CAM on four of the defect's structures and on the perfect cell, with the atoms held. Those are the states that were stable in r²SCAN or might become so, with any other spin that lay lowest in PBEsol but that neither of the two could hold, and the hybrid hasn't tested any other charge. The valence-band top is the perfect cell's highest level, moved by r²SCAN's step from its k-point to the true top, and the gap of 2.7 eV is DD-RSH-CAM's by our DFT code. DD-RSH-CAM's share of exact exchange falls from 100% at short range to 13% at long range, which is the inverse of the crystal's electronic permittivity, and is half way between at 0.3 Å.", "Only the nearest neighbours are listed, so longer bonds may be left out.", "The remaining notes are on the crystal's structure and ground state.", "The gap in r²SCAN is typically 20 to 30% too narrow, by our tests."], "structure": {"cell": {"a": 5.714, "b": 10.932, "c": 11.993, "beta": 93.48}, "sites": [["La", "8f", 0.2391, 0.1053, 0.4252], ["La", "8f", 0.2395, 0.2068, 0.8491], ["Ga", "8f", 0.2308, 0.4985, 0.3372], ["N", "4e", 0, 0.5982, 0.25], ["N", "4e", 0, 0.9926, 0.25], ["N", "8f", 0.1741, 0.3229, 0.3703], ["N", "8f", 0.2176, 0.1005, 0.0286]], "relaxed_in": "r²SCAN", "starting_structure": "a calculated one from the Materials Project"}, "values": {"host_band_gap_eV": 2.72, "stable_charges": [1, 0], "further_charges_may_be_stable": true, "transition_levels": [{"charges": "+1/0", "above_valence_band_eV": 2.55, "below_conduction_band_eV": 0.17}]}, "ground_state": {"method": "r²SCAN", "program": "our DFT code", "energy_above_hull_meV_per_atom": 0, "magnetic_order": "none"}, "notes_on_the_results": {"notes": ["As the Fermi level rises through the gap, the defect's charge goes from +1 to 0. (+1/0) lies 2.55 eV above the valence-band top and 0.17 eV below the conduction-band bottom. No negative state was found to be stable in the gap (though the crossing (0/−1) lies only 0.07 eV inside the conduction band).", "Counting from the valence-band top, the study from r²SCAN's energies, in HSE06's gap of 2.6 eV, has (+1/0) at 2.47 eV. That puts (+1/0) 0.16 eV below HSE06's conduction-band bottom.", "At a charge of +1, it has 4 N at 2.06 to 2.36 Å, where La had 6 N at 2.46 to 2.80 Å (of which 2 N are now 3.07 to 3.10 Å away), and lies 0.4 Å off the site. At a charge of 0, with one unpaired electron and 61% of the atoms' spin on four La, it has 4 N at 2.06 to 2.30 Å, where La had 6 N at 2.46 to 2.80 Å (of which 2 N are now 3.06 to 3.14 Å away), and lies 0.4 Å off the site.", "Where Zr has a partly filled d or f shell, its levels are less sure, since its structures and spins come from semilocal functionals, and a hybrid too can misplace such a shell. Much of the conduction-band bottom lies on La, whose 4f levels r²SCAN misplaces, so the defect's levels are less sure than usual. At a charge of −1 the extra electrons spread widely from each of the search's usual starting structures that settled in PBEsol, whose conduction band lies too low. A DX centre isn't ruled out."]}, "run_times": {"this_property": ["Our DFT code, r²SCAN DFPT permittivity and Born charges with their ground state (24 atoms, 48 k-points, further k-points of its own for the field's response): 40 s on 16 vCPUs (AMD EPYC).", "Our DFT code, RPA@r²SCAN dielectric matrix at one q-point with its ground state (24 atoms, 3 k-points, 1,560 empty bands, 150 eV screening cutoff): 63 s on 16 vCPUs (AMD EPYC).", "Our DFT code, DD-RSH-CAM single point (24 atoms, 30 k-points): 2.9 min on 16 vCPUs (AMD EPYC).", "Our DFT code, DD-RSH-CAM's screened stand-in single point with band energies (24 atoms, 30 k-points, bands at 3 k-points): 5.6 min on 16 vCPUs (AMD EPYC).", "Our DFT code, r²SCAN single point (24 atoms, 30 k-points): 16 s on 4 vCPUs (AMD EPYC).", "Our DFT code, HSE06 single point with band energies (24 atoms, 30 k-points, bands at 3 k-points): 4.5 min on 16 vCPUs (AMD EPYC).", "Our DFT code, r²SCAN single point with band energies (24 atoms, 75 k-points, bands at 4 k-points): 12 s on 16 vCPUs (AMD EPYC).", "Our DFT code, r²SCAN DFPT Γ-point phonons, permittivity and Born charges with their ground state (24 atoms, 48 k-points, further k-points of its own for the field's response): 1.7 min on 16 vCPUs (AMD EPYC).", "pydefect, finite-size charge corrections, 16 runs: 2 to 5 s each on 4 vCPUs (AMD EPYC), summing to 44 s.", "Its runs, timed or not, include those on the perfect crystal, and the semilocal search for the defect's structures."]}}